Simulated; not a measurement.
{"reaction": "Se(OH)2 → Se(OH) + OH", "what": "Loss of OH from dihydroxoselenium as a radical, in the gas", "ligands": {"OH": "hydroxo"}, "about": "Each species is calculated as one uncharged molecule in vacuum, in its lowest form found, whatever its form in a real solid, liquid or vapour. Molecules are chosen to fill series, and some have never been made.", "series": ["Loss of OH from M(OH)2 as a radical, in the gas", "Loss of X from SeX2 as a radical, in the gas", "Loss of OH from Se(OH)Z as a radical, in the gas"], "method": {"program": "The DFT code, in Gaussian basis sets, with all electrons and scalar relativity (X2C).", "structures": "Shapes, conformers and spins were searched with the learned potential OrbMol-v2. The lowest few of each spin were then relaxed in PBE0-D3(BJ), which also gave the harmonic vibrations. That used x2c-TZVPPall on C and H, and the energies' basis on other atoms.", "energies": "Single points on those structures, each with a search for lower electronic states, in x2c-TZVPPall (quadruple zeta from K on) with added diffuse functions, and with no counterpoise correction. Open shells are unrestricted, and so is a singlet where that lowers it. Each species has the spin that is lowest in ωB97M-V, which is the main method. ωB97M(2) is a double hybrid.", "CCSD(T)": "On restricted Hartree–Fock orbitals, in x2c-TZVPPall, plus MP2's change on going to x2c-QZVPPall with added diffuse functions. Hf to Hg instead have cc-pwCVTZ-PP and cc-pwCVQZ-PP, with core potentials. The valence is correlated, with any shells just under it, and the rest is frozen. It isn't extrapolated to a complete basis.", "thermal_terms": "An ideal gas at 1 bar, of rigid rotors with PBE0-D3(BJ)'s unscaled harmonic vibrations. The entropy of modes under about 100 cm⁻¹ is damped by Grimme's formula. Only one conformer counts, so entropies and free energies of floppy molecules are rough. All the methods share these terms, and the spin–orbit shift.", "charges_and_bond_orders": "Intrinsic charges and spin populations come from the DFT code's own form of intrinsic atomic orbitals, and bond orders are Wiberg–Mayer indices in similar orbitals.", "spin_orbit_coupling": "Only degenerate radicals' first-order lowering is counted, from their PBE0 orbitals, or for a free atom from the DFT code's built-in PBE atom."}, "check_against_measurements": "This reaction counts as unchecked, as the check had too few cases like it. On 36 measured main-group bond enthalpies (nearly all to H, halogens or alkyls, and none of them to Ga or In), ωB97M-V is off by a mean of 10 kJ/mol (3.1%), and passes the marks that were set beforehand.", "check_of_the_search": "Of 139 random reactions that were searched again, with 2.5 times the effort and other random starts, 0 of 263 species and 2 of 32 saddles came out over 4 kJ/mol lower. The largest fall in a barrier was 41 kJ/mol (13%). The reaction enthalpies moved by a mean of 0.1 kJ/mol (0.04%). That leaves out 1 whose repeat hadn't ended.", "products_less_reactants": {"enthalpy_at_298_K_kJ_per_mol": {"ωB97M-V": 284.6, "PBE0-D3(BJ)": 281.3, "r²SCAN-D4": 280.5, "ωB97M(2)": 292.0, "CCSD(T)": 283.9}, "agreement": "The 5 values agree on its sign. They span 11 kJ/mol, or 4% of ωB97M-V's.", "its_parts_kJ_per_mol": {"ωB97M-V electronic energy": 297.5, "spin–orbit shift": -0.8, "PBE0-D3(BJ) zero-point energy": -18.3, "heating to 298 K": 6.3}, "PBE0-D3(BJ)_entropy_at_298_K_J_per_mol_K": 152, "ωB97M-V_Gibbs_energy_at_1_bar_kJ_per_mol": {"298 K": 239, "500 K": 208, "700 K": 178}, "D3(BJ)_dispersion's_part_of_PBE0's_value_kJ_per_mol": 2.9}, "the_broken_bond_in_PBE0-D3(BJ)": {"ligand": "OH", "distances_Å": {"Se–O": 1.783}, "bond_order": 0.9, "relaxed_force_constant_N_per_m": 369, "ligand's_intrinsic_charge_e": -0.34, "ligand's_Bader_charge_e": -0.49, "electronic_energy_to_part_the_unrelaxed_fragments_kJ_per_mol": 294, "their_relaxation_afterwards_kJ_per_mol": {"the rest": 0, "the ligand": 0}}, "ceilings_on_the_rate": {"method": "A rough ceiling, as no path was searched: the equilibrium constant, times the rate at which the two products would rejoin if every collision of hard spheres 5 Å across did so, and at most kT/h. A barrier to rejoining, a change of spin or the need to line up makes the real rate lower, perhaps by powers of ten. It's the forward rate alone, in the high-pressure limit, so a small molecule at a reactor's pressure can be far slower, and a surface far faster. The rates aren't checked against measurements, and an error of 10 kJ/mol changes one 8-fold at 300 °C. The methods share their entropies, whose error can be tenfold too, and isn't in the spread.", "200 °C": {"log10_of_the_rate_per_s": {"ωB97M-V": -13.5, "PBE0-D3(BJ)": -13.1, "r²SCAN-D4": -13.0, "ωB97M(2)": -14.3, "CCSD(T)": -13.4}, "spread_across_methods_in_powers_of_ten": 1.3, "in_ωB97M-V": {"set_by": "the products' parting", "ΔH_kJ_per_mol": 285, "log10_of_the_prefactor_of_exp(−ΔH/RT)_per_s": 18.0}}, "300 °C": {"log10_of_the_rate_per_s": {"ωB97M-V": -8.0, "PBE0-D3(BJ)": -7.7, "r²SCAN-D4": -7.6, "ωB97M(2)": -8.7, "CCSD(T)": -7.9}, "spread_across_methods_in_powers_of_ten": 1.0, "in_ωB97M-V": {"set_by": "the products' parting", "ΔH_kJ_per_mol": 285, "log10_of_the_prefactor_of_exp(−ΔH/RT)_per_s": 17.9}}, "400 °C": {"log10_of_the_rate_per_s": {"ωB97M-V": -4.2, "PBE0-D3(BJ)": -3.9, "r²SCAN-D4": -3.9, "ωB97M(2)": -4.8, "CCSD(T)": -4.1}, "spread_across_methods_in_powers_of_ten": 0.9, "in_ωB97M-V": {"set_by": "the products' parting", "ΔH_kJ_per_mol": 284, "log10_of_the_prefactor_of_exp(−ΔH/RT)_per_s": 17.8}}}, "species": [{"species": "Se(OH)2", "name": "dihydroxoselenium", "formula": "H2O2Se", "spin": "singlet", "starts_relaxed": {"by the learned potential": 32, "by DFT, until clearly higher": 4}, "in_PBE0-D3(BJ)": {"bonds_to_the_centre": [{"ligand": "OH", "count": 2, "distances_Å": {"Se–O": 1.783}, "bond_order": 0.9, "relaxed_force_constant_N_per_m": 369, "ligand's_intrinsic_charge_e": -0.34}], "angles_degrees": {"O–Se–O": [101]}, "centre's_charge_e": {"intrinsic": 0.67, "Bader": 0.97}, "dipole_moment_D": 0.08, "highest_filled_level_eV": -6.6, "orbital_gap_eV": 5.63, "zero_point_energy_kJ_per_mol": 74.8, "entropy_at_298_K_J_per_mol_K": 284, "strongest_harmonic_infrared_bands_[cm⁻¹,km/mol]": [[466, 207], [667, 132], [701, 41], [1114, 90], [3847, 179]], "atoms_Å": "Se 0.000 0.000 0.000; O 1.464 -0.594 0.824; H 1.249 -1.439 1.231; O -0.862 0.779 1.352; H -0.506 1.667 1.454"}}, {"species": "Se(OH)", "name": "hydroxoselenium", "formula": "HOSe", "spin": "doublet", "⟨S²⟩_in_ωB97M-V": 0.753, "starts_relaxed": {"by the learned potential": 8, "by DFT, until clearly higher": 3}, "in_PBE0-D3(BJ)": {"bonds_to_the_centre": [{"ligand": "OH", "count": 1, "distances_Å": {"Se–O": 1.774}, "bond_order": 1.1, "relaxed_force_constant_N_per_m": 412, "ligand's_intrinsic_charge_e": -0.26}], "centre's_charge_e": {"intrinsic": 0.26, "Bader": 0.43}, "centre's_intrinsic_spin_population": 0.86, "dipole_moment_D": 1.38, "highest_filled_level_eV": -6.61, "orbital_gap_eV": 2.92, "zero_point_energy_kJ_per_mol": 33.9, "entropy_at_298_K_J_per_mol_K": 252, "strongest_harmonic_infrared_bands_[cm⁻¹,km/mol]": [[722, 58], [1104, 55], [3846, 116]], "atoms_Å": "Se 0.000 0.000 0.000; O -1.707 0.352 0.329; H -1.740 1.112 0.918"}}, {"species": "OH", "name": "hydroxyl radical", "formula": "HO", "smiles": "[OH]", "spin": "doublet", "⟨S²⟩_in_ωB97M-V": 0.753}], "run_times": ["search over shapes, conformers and spins, with the learned potential OrbMol-v2, 3 runs (2 to 5 atoms): 14 to 30 s each on 4 vCPUs (AMD EPYC, Intel Xeon).", "PBE0-D3(BJ) relaxations and vibrations, in the DFT code, 3 runs (2 to 5 atoms): 5 to 110 s each on 4 vCPUs (AMD EPYC).", "single points in four functionals, with PBE0's charges and bond orders, in the DFT code, 3 runs (2 to 5 atoms): 8 to 50 s each on 4 vCPUs (AMD EPYC).", "CCSD(T) in a triple-zeta basis, and MP2 in a quadruple-zeta one, in the DFT code (5 atoms): 13 s on 8 vCPUs (AMD EPYC).", "CCSD(T) in a triple-zeta basis, and MP2 in a quadruple-zeta one, in the DFT code, 2 runs (2 to 3 atoms): 3 to 25 s each on 4 vCPUs (AMD EPYC).", "PBE0-D3(BJ) single points of the two unrelaxed fragments, in the DFT code (3 atoms): 6 s on 4 vCPUs (AMD EPYC)."]}